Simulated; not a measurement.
{"formula": "BaSrAuSb", "space_group": "F-43m", "property": "Pockels effect", "method": {"name": "r²SCAN perturbation theory for χ⁽²⁾, the Raman tensors and the Born charges, and r²SCAN+rVV10 finite displacements for the vibrations at Γ, in a clamped cell at 0 K and at low optical frequency", "program": "The DFT code, with our own scripts for combining those by Veithen, Gonze and Ghosez's formula", "known_error": "In our tests on three crystals whose gaps in r²SCAN are under 1.5 eV, CdSe's r was 0.9 times the measured one, GaAs's 1.4 times, and CuCl's had the wrong sign."}, "notes": ["r is in Voigt's notation, with x, y and z along a, b and c. Symmetry gives the entries that aren't listed, and all change sign in the inverted crystal.", "Each largest value is over all polarisations of the light and directions of the field. The field's sense, which isn't given, is the one that makes r positive, and its parts' signs follow that.", "A field E changes the refractive index n by −n³rE/2.", "A direction in square brackets is a lattice vector's.", "The values leave out spin–orbit coupling.", "The remaining notes are on the crystal's structure and ground state.", "Without spin–orbit coupling, a narrow gap in r²SCAN+rVV10 of a compound of Sb, Te, Hg or Tl can be too wide as well as too narrow."], "structure": {"cell": {"a": 8.028}, "sites": [["Ba", "4a", 0, 0, 0], ["Sr", "4b", 0.5, 0.5, 0.5], ["Au", "4c", 0.25, 0.25, 0.25], ["Sb", "4d", 0.75, 0.75, 0.75]], "relaxed_in": "r²SCAN+rVV10", "starting_structure": "a calculated one from the Alexandria database"}, "values": {"largest_r_pm_per_V": 1.85, "largest_n3r_pm_per_V": 124, "largest_n3r_over_the_permittivity_along_the_field_pm_per_V": 4.53, "of_the_largest_r": {"light_polarised": "along [111]", "field": "along [111]", "electrons_part_pm_per_V": 1.07, "ions_part_pm_per_V": 0.77, "clamped_permittivity_along_the_field": 27.4, "vibrations_that_give_most": [{"frequency_cm-1": 109, "part_pm_per_V": 0.96, "kinetic_energy": "64% on Sb, 21% on Ba and 15% on Sr"}, {"frequency_cm-1": 104, "part_pm_per_V": -0.15, "kinetic_energy": "59% on Sr and 41% on Ba"}]}, "r_pm_per_V": {"r41": 1.6}, "electrons_parts_pm_per_V": {"r41": 0.93}, "ions_parts_pm_per_V": {"r41": 0.67}, "refractive_index": 4.064}, "ground_state": {"method": "r²SCAN+rVV10", "program": "dft", "energy_above_hull_meV_per_atom": 29, "magnetic_order": "none"}, "notes_on_the_results": {"notes": ["The electrons' response keeps r²SCAN's own gap, which is about 1.1 eV on its k-mesh, though a mesh can miss the band edges. The cell is clamped, as above its acoustic resonances, so the part that a piezoelectric strain adds is left out.", "The product n³r is largest for about the same light and field as r.", "The ratio of n³r to the clamped permittivity along the field is largest for about the same light and field as r."]}, "run_times": {"this_property": ["r²SCAN DFPT Raman tensors and χ⁽²⁾ with their ground state (4 atoms, 4×4×4 k-mesh, 8×8×8 k-mesh for the density and further k-points of its own for the field's response): 6.8 min on 16 vCPUs (AMD EPYC).", "r²SCAN+rVV10 finite-difference Γ-point phonons with their ground state (4 atoms, 6×6×6 k-mesh): 14 s on 16 vCPUs (AMD EPYC).", "r²SCAN DFPT permittivity and Born charges with their ground state (4 atoms, 6×6×6 k-mesh, 12×12×12 k-mesh for the density and further k-points of its own for the field's response): 2.0 min on 4 vCPUs (AMD EPYC).", "Together these used 2.0 vCPU-hours."]}}